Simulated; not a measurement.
{"formula": "TiPd3Zn", "space_group": "C2/m", "property": "magnetic ground state among collinear orders", "method": {"name": "r²SCAN", "program": "dft", "known_error": "On metals with no moment on V to Ni or in an f shell in our tests, it told rightly whether a magnet has a net moment or is an antiferromagnet in 4 of 7, gave moments to 7 of 18 that have no magnetic order, and made weak magnets' moments several times too large. Its competing phases and elements may have used any of our builds. Put on one zero, their energies agreed within 0.13 meV per atom in nine of ten, but about one magnetic run in fifty ended in another state."}, "notes": ["The moments are spins alone, and a site's is that within a sphere whose radius is about 0.4 of its atom's shortest bond.", "r²SCAN can give a metal moments that are too large, or that the real one lacks, and can choose the wrong order."], "caution": "Some of these results are doubtful; see the notes after them.", "structure": {"cell": {"a": 13.86, "b": 3.917, "c": 5.434, "beta": 96.43}, "sites": [["Ti", "4i", 0.1004, 0, 0.0278], ["Pd", "4i", 0.1076, 0, 0.5315], ["Pd", "4i", 0.2965, 0, 0.1543], ["Pd", "4i", 0.4963, 0, 0.752], ["Zn", "4i", 0.2994, 0, 0.6487]], "relaxed_in": "r²SCAN", "starting_structure": "a calculated one from the Alexandria database"}, "values": {"magnetic_order": "antiferromagnetic", "kind_of_order_is_decided_in_this_method": false, "net_moment_μB_per_formula_unit": 0.0, "site_moments_μB": {"Ti": [0.53, -0.53, 0.0]}, "list_of_orders": [{"order": "parallel spins (0.5 μB on Ti)", "energy_meV_per_magnetic_atom": 0}, {"order": "spins opposed in none of the Ti–Ti pairs at 2.68 Å, none at 3.96 Å, all at 4.65 Å, none at 5.42 Å and all at 7.28 Å (0.5 μB on Ti)", "energy_meV_per_magnetic_atom": 3.5}, {"order": "spins opposed in none of the Ti–Ti pairs at 2.68 Å, all at 3.96 Å, half at 4.65 Å, none at 5.42 Å and half at 7.28 Å (0.5 μB on Ti)", "energy_meV_per_magnetic_atom": 4.0}, {"order": "spins opposed in none of the Ti–Ti pairs at 2.68 Å, none at 3.96 Å, all at 4.65 Å, all at 5.42 Å and all at 7.28 Å (0.5 μB on Ti)", "energy_meV_per_magnetic_atom": 10.0}, {"order": "the ground state's order (spins opposed in none of the Ti–Ti pairs at 2.68 Å, all at 4.65 Å, none at 5.42 Å and none at 7.28 Å)", "energy_meV_per_magnetic_atom": 55}, {"order": "spins opposed in all of the Ti–Ti pairs at 2.68 Å, all at 3.96 Å, half at 4.65 Å, none at 5.42 Å and half at 7.28 Å (0.2 μB on Ti)", "energy_meV_per_magnetic_atom": 128}]}, "ground_state": {"method": "r²SCAN", "program": "dft", "energy_above_hull_meV_per_atom": 73}, "notes_on_the_results": {"notes": ["By their coarse meshes of k-points, the list's energies can be several meV off.", "The magnetic order is undecided, since the lowest states are too close to rank with confidence. One of them has a net moment of 0.4 μB per formula unit, and the values are for another. Spins are parallel out to 2.77 Å, and opposed in all of the Ti–Ti pairs at 4.63 Å and in none at 5.43 Å.", "No state is clearly lower than this one, of those found from 15 collinear starts. The list's distances and energies, per magnetic atom, are from rougher runs with fewer k-points, on the structure to which parallel spins first relaxed. With the two compared states relaxed and with the full k-points, this state lies 0.9 meV per magnetic atom above parallel spins. That is within these runs' error. The list leaves out further states, from +12.1 up. The atoms that count as magnetic here are half of the Ti.", "Parallel spins gain 7.4 meV per magnetic atom when they are relaxed from this order's own structure. The comparison of the orders is with that state, on a finer k-mesh than the other final runs', on whose own mesh it lies 1.5 meV per magnetic atom below this one.", "In its magnetic order, a distortion shifts atoms by up to 0.08 Å, which is averaged out in the structure that is given."]}}